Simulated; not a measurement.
{"formula": "CaLa2CoO6", "space_group": "P-1", "property": "relaxed structure and formation energy", "method": {"name": "r²SCAN+U (U = 2.3 eV on Co)", "program": "dft", "known_error": "On oxides and halides with a U in our tests, it missed measured formation enthalpies by 0.03 eV per atom and volumes by 1% on average. Its competing phases and elements may have used any of our builds. Put on one zero, their energies agreed within 0.13 meV per atom in nine of ten, but about one magnetic run in fifty ended in another state."}, "notes": ["A learned potential took the relaxation's first steps, and DFT finished it. No distortion of lower symmetry was looked for, except any that an order of spins or orbitals brings, so the crystal may be unstable against one.", "The hull is built from a list of measured and predicted phases of these elements, in the same method. Most of those were relaxed by a learned potential and then loosely by DFT, which in a few left the potential's cell as it was.", "The energies of the metals with a U, and of O₂, F₂ and Cl₂, each have a shift that is fitted to measured formation enthalpies.", "A label such as Ca1 counts that element's sites, in the structure's order.", "The crystal's structure is within 0.1 Å of space group R-3.", "The formation energy is relative to fcc Ca, double hcp La, Co's fitted energy and O₂'s fitted energy.", "Our list of phases has no other structure of this formula, so none was compared.", "In our tests on oxides, the gap in r²SCAN with a U missed measured ones by 0.5 eV on average, and was about as often too wide as too narrow.", "r²SCAN+U can choose the wrong magnetic order, or give one to a crystal that really has none."], "caution": "Some of these results are doubtful; see the notes after them.", "values": {"formation_energy_eV_per_atom": -2.86, "energy_above_hull_meV_per_atom": 43, "band_gap_eV": 2.0, "density_g_per_cm3": 6.13, "volume_Å3_per_atom": 12.8, "magnetic_order": "ferrimagnetic", "kind_of_order_is_decided_in_this_method": false, "net_moment_μB_per_formula_unit": 0.0, "dimensions_of_bonding": 3, "is_polar": false, "nearest_neighbours_Å": {"Co–O": 1.88, "Ca–O": 2.23, "La–O": 2.4}, "neighbours": {"Ca1 and Ca2": "6 O at 2.23 to 2.24 Å [CaO₆ octahedron, angles 84 to 96°]", "La1, La2, La3 and La4": "9 O at 2.40 to 3.01 Å [3 more O at 3.36 to 3.37 Å]", "Co1, Co2 and Co3": "6 O at 1.88 to 1.89 Å [CoO₆ octahedron]", "O1, O3, O5, O7, O8, O9, O10 and O12": "1 Co at 1.88 to 1.89 Å, 1 Ca at 2.23 to 2.24 Å and 3 La (2 at 2.40 to 2.66 and 1 at 2.99 to 3.01 Å)", "O2, O4, O6 and O11": "1 Co at 1.88 Å, 1 Ca at 2.24 Å and 3 La at 2.40 to 2.98 Å"}, "shortest_distances_of_other_pairs_Å": {"La–Co": 3.24, "Ca–La": 3.44, "La–La": 3.89, "Ca–Co": 4.0}, "lowest_mixture_of_other_formulas": [{"formula": "LaCoO3", "space_group": "R-3c", "share_of_atoms": 0.5, "formation_energy_eV_per_atom": -2.546, "structure_is_from": "the Materials Project"}, {"formula": "La2O2(O2)", "space_group": "C2/m", "share_of_atoms": 0.3, "formation_energy_eV_per_atom": -3.24, "structure_is_by_analogy": true}, {"formula": "CaO", "space_group": "Fm-3m", "share_of_atoms": 0.2, "formation_energy_eV_per_atom": -3.293, "structure_is_from": "the Materials Project"}], "energy_above_that_mixture_meV_per_atom": 43}, "structure": {"cell": {"a": 5.568, "b": 5.564, "c": 18.846, "alpha": 83.32, "beta": 83.32, "gamma": 62.24}, "sites": [["Ca", "2i", 0.1243, 0.1256, 0.625], ["Ca", "2i", 0.374, 0.3749, 0.8749], ["La", "2i", 0.0513, 0.0538, 0.8105], ["La", "2i", 0.198, 0.1966, 0.439], ["La", "2i", 0.3045, 0.3033, 0.0606], ["La", "2i", 0.4462, 0.4466, 0.6892], ["Co", "1a", 0, 0, 0], ["Co", "1h", 0.5, 0.5, 0.5], ["Co", "2i", 0.2512, 0.2497, 0.25], ["O", "2i", 0.0081, 0.8411, 0.6966], ["O", "2i", 0.0294, 0.3883, 0.1722], ["O", "2i", 0.0747, 0.5965, 0.2861], ["O", "2i", 0.1792, 0.6528, 0.9639], ["O", "2i", 0.2232, 0.8651, 0.0779], ["O", "2i", 0.2428, 0.411, 0.5542], ["O", "2i", 0.2575, 0.0908, 0.9466], ["O", "2i", 0.2778, 0.6348, 0.4223], ["O", "2i", 0.3242, 0.849, 0.536], ["O", "2i", 0.4277, 0.9026, 0.214], ["O", "2i", 0.4731, 0.1109, 0.3277], ["O", "2i", 0.4898, 0.6594, 0.8033]], "relaxed_in": "r²SCAN+U (U = 2.3 eV on Co)", "before_relaxation": {"source": "a calculated one from the Materials Project", "space_group": "P-1", "cell": {"a": 5.598, "b": 5.653, "c": 19.014, "alpha": 83.23, "beta": 83.64, "gamma": 62.72}, "sites": [["Ca", "2i", 0.1226, 0.1291, 0.6261], ["Ca", "2i", 0.375, 0.3752, 0.8752], ["La", "2i", 0.0503, 0.0476, 0.8108], ["La", "2i", 0.2016, 0.1982, 0.44], ["La", "2i", 0.301, 0.2963, 0.0603], ["La", "2i", 0.4461, 0.4547, 0.6906], ["Co", "1a", 0, 0, 0], ["Co", "1h", 0.5, 0.5, 0.5], ["Co", "2i", 0.2511, 0.249, 0.2497], ["O", "2i", 0.0133, 0.8367, 0.6972], ["O", "2i", 0.0331, 0.3777, 0.1706], ["O", "2i", 0.0767, 0.5991, 0.2835], ["O", "2i", 0.175, 0.6484, 0.9657], ["O", "2i", 0.219, 0.8727, 0.079], ["O", "2i", 0.2356, 0.4211, 0.5544], ["O", "2i", 0.2621, 0.0853, 0.9462], ["O", "2i", 0.2847, 0.6251, 0.4201], ["O", "2i", 0.3151, 0.8716, 0.535], ["O", "2i", 0.4274, 0.8989, 0.2154], ["O", "2i", 0.4691, 0.1213, 0.3287], ["O", "2i", 0.4853, 0.6655, 0.8036]]}}, "notes_on_the_results": {"notes": ["The lowest orders that were compared lie within 1 meV per magnetic atom of each other, so in this method the crystal would order only below about 10 K, if at all, unless other pairs of spins couple more strongly.", "Through its 6 O, each Ca shares faces with 2 La, edges with 6 La, and corners with 6 Co. Through its 9 O, each La shares faces with 1 Ca and 1 Co, edges with 3 Ca, 6 La and 3 Co, and corners with 6 La. Through its 6 O, each Co shares faces with 2 La, edges with 6 La, and corners with 6 Ca.", "The magnetic order is undecided, since the lowest states are too close to rank with confidence. Its opposed Co moments are equal, as in an antiferromagnet, and it counts as ferrimagnetic only because no symmetry relates their sites.", "Occupations of the d shells' natural orbitals, out of 1 for each spin, with U = 2.3 eV on Co: Co1, majority 1.00 × 2, 0.99, 0.54 × 2 and minority 1.00, 0.99, 0.42, 0.41, 0.16; Co2, majority 1.00 × 2, 0.99, 0.54 × 2 and minority 1.00, 0.99, 0.42, 0.40, 0.16; Co3, majority 1.00 × 2, 0.99, 0.54 × 2 and minority 1.00, 0.99, 0.42, 0.41, 0.17.", "The electrons with a U may settle in several states, and this is the lowest that a search found in this cell.", "Whether the band gap is direct is left open, since the calculated cell is nearly 2 copies of a smaller one, whose bands it folds together."]}, "run_times": {"relaxation_and_ground_state": ["The learned potential PET-OMat, first guess at the structure, which DFT may not use (40 atoms): 12 s on 4 vCPUs (AMD EPYC).", "r²SCAN+U single point, 38 runs: from 11 s (40 atoms, 16 k-points, light settings) to 55 s (80 atoms, 20 k-points, spin-polarised, light settings) on 16 vCPUs (AMD EPYC), summing to 19 min.", "r²SCAN+U search for the lowest filling of the orbitals, 2 runs (40 atoms, 9 k-points, spin-polarised, light settings): 2.7 to 29 min each on 16 vCPUs (AMD EPYC).", "r²SCAN+U relaxation, 12 runs (spin-polarised): from 90 s (40 atoms, 84 k-points, 2 steps) to 13 min (80 atoms, 8 k-points, 19 steps) on 16 vCPUs (AMD EPYC), summing to 46 min.", "r²SCAN+U relaxation, 2 runs (80 atoms, spin-polarised): 49 min (42 k-points, 2 steps) and 2.7 h (8 k-points, 19 steps) on 32 vCPUs.", "r²SCAN+U single point (80 atoms, 42 k-points, spin-polarised): 27 min on 32 vCPUs (Intel Xeon).", "r²SCAN+U single point with band energies, 3 runs (40 atoms, 112 k-points, spin-polarised): from 90 s (bands at 15 k-points) to 2.0 min (bands at 74 k-points) on 16 vCPUs (AMD EPYC), summing to 5.4 min.", "Together these used 154 vCPU-hours."]}}